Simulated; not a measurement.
{"material": "amorphous SiO₂/largely crystalline HfO₂ with an oxide layer of 75% Al and 25% P", "family": "dipole layers between amorphous silica and largely crystalline hafnia", "design": {"dopant": "Al", "codopant": "P", "share": 25}, "added_cations_1e14_per_cm2": {"Al": 5.44, "P": 1.81}, "method": "Learned potentials made this structure. NEP89 quenched the two films, and PET-MAD relaxed them, and then, with every mass set to 25 u, melted the middle of the stack at 5000 K, held it at 3200 K for 4.5 ps, cooled it to 1400 K in 9 ps and then to 100 K, and relaxed it. r²SCAN at 500 eV (PAW, Γ point, dipole correction) then relaxed it for up to 12 steps, towards 0.12 eV/Å. Atoms tagged 0 stayed where the potentials put them, and those tagged 2 moved as one body. The undoped stacks' and crystalline oxides' values were calculated beforehand in the DFT code, with the same PAW files. A threshold shift is the vacuum step of a blank, which is the same stack with a layer of HfO₂, less this stack's. In trials with P alone, no chain of bonds joined the silica to the hafnia in 3 of 16 cells. The shift of such a cell is that of two separate faces with the oxide between them, and not of a bonded gate stack.", "check_against_measurements": "This method missed its check: for six elements, differences between mean shifts were 0.32 V off, where 0.25 was allowed and predicting no change gives 0.44. That supports a large change's direction, and not its size. The other quantities are unchecked. Measured with Al alone, in other stacks: +40 mV for each 10¹⁴/cm² (Suarez-Segovia et al., IEEE Electron Device Letters), and +0.12 V for 0.56 nm of its oxide (Zheng et al., IEEE Transactions on Electron Devices, 2022). No measured shift was compared for P.", "limits": "There is no silicon channel, gate metal or fixed charge, and the layer was put at the interface by hand. The potentials have no explicit long-range electrostatics. PET-MAD's energies favour large dipoles more than r²SCAN's do, so it probably exaggerates differences between layers. The slab's free faces can set its gap. The melt's height is fixed by an assumed volume for each oxide, which the added thickness mostly repeats.", "note": "This is one small glass. Its step scatters from glass to glass by 0.6 to 1.2 V, depending on the layer, so only the mean of many is a prediction. A state's shares are as the DFT code divides it among the atoms, and another division would give other shares.", "zero_of_the_shifts": "The blank only adds HfO₂ to HfO₂, which should shift nothing, yet its vacuum step lies 0.26 ± 0.05 V from that of the stack with no layer, for an unknown cause. So the zero of these shifts is unsure by about that much, and those from the blank were mostly more negative than the measured ones.", "threshold_shift_of_all_cells_V": {"mean": 0.041, "standard_error": 0.094, "cells": 127, "mean_from_the_stack_with_no_layer": 0.302}, "r2SCAN": {"vacuum_step_hafnia_less_silica_eV": -1.307, "slab_gap_eV": 3.825, "highest_filled_state_shares": {"O": 0.96, "Si": 0.0, "Hf": 0.03, "P": 0.0, "Al": 0.01}, "lowest_empty_state_shares": {"O": 0.45, "Si": 0.0, "Hf": 0.55, "P": 0.0, "Al": 0.01}, "threshold_shift_V": -0.599, "largest_force_left_eV_per_angstrom": 0.069, "dopants": {"Al": {"effective_coordination_number": 3.94, "oxygen_bond_angstrom": 1.766, "share_of_its_oxygens_on_Si": 0.26, "share_of_its_oxygens_on_Hf": 0.58}, "P": {"effective_coordination_number": 3.98, "oxygen_bond_angstrom": 1.534, "share_of_its_oxygens_on_Si": 0.38, "share_of_its_oxygens_on_Hf": 0.5}}, "Si_O_Si_bridges": 42, "oxygens_on_one_Si": 12, "O_O_bonds": 0}, "structure_from_the_learned_potentials": {"cell_angstrom": [10.5, 10.5, 29.0], "elements": "O O O O O Si O Si O O O O Si O Si O Si O Si O O O O Si O Si Si Si O Si O O O Si O Si Si O Si Si O O Si O O Si O Si O O O O O O O Si Si O O O O Si O O O O O O Si O O Si O Hf O O O O Hf Hf O O Hf O O Hf O O Hf O Hf O O O O O Hf O Hf O O O O O O O Hf O O O Hf Hf Hf O O Hf O Hf Hf O O O Hf Hf Hf O O O O O O Hf Hf Hf O O Hf O O O O O O Hf O O O O P P O O Al O O Al O O Al O Al Al O O Al O", "tags": "0001011101010110011000000001011011100000001011011100110001011111101111011222212112112211212122221211222212212112211212122211112221121112111112121111111111111111111111", "positions_angstrom": [[1.98, 3.914, 8.009], [7.871, 2.614, 8.127], [5.545, 5.747, 6.631], [4.764, 7.85, 10.152], [4.013, 0.08, 6.051], [1.285, 1.979, 12.179], [3.493, 5.039, 10.584], [2.058, 5.697, 11.0], [9.98, 6.447, 5.249], [0.048, 3.07, 12.287], [4.756, 4.007, 8.398], [6.394, 1.041, 11.373], [0.583, 4.335, 8.738], [7.004, 9.336, 10.132], [3.461, 8.296, 11.004], [0.914, 9.46, 8.988], [7.845, 2.907, 6.512], [2.536, 2.719, 12.835], [1.991, 0.095, 9.625], [8.814, 4.104, 5.991], [8.344, 1.584, 5.676], [6.611, 7.559, 8.308], [1.002, 4.284, 5.595], [5.262, 9.753, 6.667], [1.362, 9.98, 6.475], [8.335, 0.04, 6.199], [10.143, 5.045, 6.09], [0.071, 1.379, 16.913], [5.351, 8.254, 6.043], [7.306, 4.975, 11.999], [4.202, 8.085, 17.421], [2.798, 0.661, 8.302], [1.291, 5.406, 12.434], [7.592, 10.479, 11.117], [0.873, 0.712, 13.203], [9.176, 7.733, 5.888], [5.084, 4.227, 6.829], [10.095, 8.07, 7.184], [2.203, 3.553, 6.421], [0.196, 9.522, 7.54], [6.27, 3.27, 6.261], [4.989, 9.603, 8.254], [6.523, 2.612, 11.291], [9.394, 0.018, 7.454], [8.755, 0.806, 10.189], [4.9, 4.435, 10.018], [2.123, 1.965, 6.116], [5.752, 5.269, 14.261], [7.788, 9.967, 12.633], [6.265, 5.235, 10.681], [6.756, 10.362, 6.538], [8.835, 9.25, 5.27], [2.228, 7.271, 10.758], [6.842, 3.501, 12.613], [10.26, 2.956, 8.911], [2.582, 0.539, 6.703], [6.294, 7.138, 6.761], [3.007, 9.77, 10.539], [7.734, 7.048, 6.08], [3.327, 4.357, 15.741], [8.962, 5.155, 12.009], [10.356, 4.647, 12.726], [4.464, 4.799, 13.453], [3.834, 8.32, 12.526], [1.436, 1.277, 10.686], [10.331, 5.324, 7.692], [5.085, 2.978, 10.674], [0.872, 5.118, 10.071], [8.8, 2.298, 9.422], [7.885, 3.118, 10.494], [3.7, 4.014, 6.013], [5.85, 8.628, 9.255], [1.888, 1.99, 20.078], [1.882, 7.246, 22.223], [5.38, 0.564, 23.751], [0.132, 0.877, 21.924], [5.379, 3.371, 23.689], [5.068, 5.089, 17.669], [8.883, 1.996, 22.218], [7.517, 9.008, 19.44], [8.68, 7.387, 20.205], [1.88, 0.564, 23.746], [3.686, 1.268, 19.206], [7.602, 7.201, 17.982], [5.383, 8.624, 23.697], [5.383, 7.248, 22.228], [10.415, 8.01, 18.149], [9.133, 1.299, 16.218], [3.633, 9.912, 23.322], [1.767, 7.645, 19.997], [0.134, 9.914, 23.32], [7.218, 4.776, 18.964], [3.631, 0.878, 21.931], [8.882, 5.811, 23.748], [5.377, 5.81, 23.751], [7.136, 8.656, 21.746], [7.145, 2.887, 19.537], [0.132, 6.13, 21.929], [9.404, 8.982, 16.404], [2.835, 6.075, 18.149], [1.88, 5.81, 23.744], [3.631, 6.131, 21.928], [1.878, 3.371, 23.684], [7.131, 6.132, 21.936], [9.136, 9.987, 19.974], [3.625, 3.4, 21.734], [0.129, 4.66, 23.313], [8.976, 2.375, 20.02], [0.131, 8.651, 21.743], [1.787, 4.791, 19.915], [0.359, 3.298, 19.642], [3.628, 4.66, 23.315], [5.38, 1.996, 22.222], [4.261, 1.078, 17.204], [5.535, 9.607, 19.531], [7.133, 9.914, 23.327], [4.926, 6.749, 20.011], [1.88, 1.996, 22.215], [3.773, 5.019, 19.573], [1.885, 8.622, 23.692], [8.88, 3.372, 23.687], [0.127, 3.402, 21.73], [4.714, 3.18, 16.697], [3.68, 6.466, 16.326], [0.922, 6.297, 18.647], [7.84, 9.965, 17.667], [7.13, 3.405, 21.736], [7.132, 0.881, 21.937], [8.883, 8.623, 23.7], [1.173, 1.421, 15.632], [0.326, 9.638, 15.049], [7.13, 4.661, 23.32], [0.481, 9.402, 19.548], [3.958, 8.436, 19.314], [6.735, 2.334, 17.66], [8.886, 0.565, 23.748], [6.811, 5.687, 16.898], [2.574, 10.043, 19.315], [0.371, 2.673, 17.777], [4.285, 2.186, 14.906], [9.748, 7.146, 15.478], [3.64, 8.654, 21.741], [9.863, 5.123, 19.163], [8.883, 7.25, 22.228], [2.816, 7.499, 14.992], [5.414, 1.962, 20.116], [0.669, 5.532, 16.676], [6.857, 5.915, 13.259], [1.26, 0.238, 14.624], [9.974, 5.67, 15.724], [7.952, 8.995, 15.203], [6.222, 4.185, 15.444], [8.377, 6.057, 19.194], [10.218, 4.876, 14.384], [6.528, 0.813, 15.351], [4.716, 0.572, 15.464], [8.702, 5.067, 16.364], [5.574, 6.517, 15.396], [6.911, 9.905, 14.197], [2.736, 10.291, 14.629], [3.607, 8.753, 14.129], [7.516, 0.984, 16.773], [3.736, 3.228, 18.552], [0.245, 10.47, 17.712], [3.454, 3.516, 14.083], [5.118, 9.582, 14.522]]}, "structure_after_r2SCAN": {"cell_angstrom": [10.5, 10.5, 29.0], "elements": "O O O O O Si O Si O O O O Si O Si O Si O Si O O O O Si O Si Si Si O Si O O O Si O Si Si O Si Si O O Si O O Si O Si O O O O O O O Si Si O O O O Si O O O O O O Si O O Si O Hf O O O O Hf Hf O O Hf O O Hf O O Hf O Hf O O O O O Hf O Hf O O O O O O O Hf O O O Hf Hf Hf O O Hf O Hf Hf O O O Hf Hf Hf O O O O O O Hf Hf Hf O O Hf O O O O O O Hf O O O O P P O O Al O O Al O O Al O Al Al O O Al O", "tags": "0001011101010110011000000001011011100000001011011100110001011111101111011222212112112211212122221211222212212112211212122211112221121112111112121111111111111111111111", "positions_angstrom": [[1.98, 3.914, 8.009], [7.871, 2.614, 8.127], [5.545, 5.747, 6.631], [4.754, 7.794, 10.058], [4.013, 0.08, 6.051], [1.398, 1.938, 12.068], [3.572, 5.0, 10.575], [2.133, 5.653, 10.959], [9.98, 6.447, 5.249], [0.15, 2.998, 12.178], [4.756, 4.007, 8.398], [6.561, 1.03, 11.534], [0.583, 4.335, 8.738], [6.96, 9.386, 10.086], [3.461, 8.223, 10.921], [0.914, 9.46, 8.988], [7.845, 2.907, 6.512], [2.659, 2.67, 12.702], [2.018, 0.058, 9.604], [8.814, 4.104, 5.991], [8.344, 1.584, 5.676], [6.611, 7.559, 8.308], [1.002, 4.284, 5.595], [5.262, 9.753, 6.667], [1.362, 9.98, 6.475], [8.335, 0.04, 6.199], [10.143, 5.045, 6.09], [0.335, 1.198, 16.667], [5.351, 8.254, 6.043], [7.472, 4.987, 11.824], [4.557, 7.814, 17.166], [2.798, 0.661, 8.302], [1.41, 5.356, 12.406], [7.684, 10.441, 11.066], [1.065, 0.608, 13.023], [9.176, 7.733, 5.888], [5.084, 4.227, 6.829], [10.095, 8.07, 7.184], [2.203, 3.553, 6.421], [0.196, 9.522, 7.54], [6.27, 3.27, 6.261], [4.989, 9.603, 8.254], [6.624, 2.592, 11.331], [9.394, 0.018, 7.454], [8.794, 0.779, 10.112], [4.974, 4.397, 10.0], [2.123, 1.965, 6.116], [5.972, 5.153, 14.018], [8.005, 9.772, 12.482], [6.376, 5.203, 10.546], [6.756, 10.362, 6.538], [8.835, 9.25, 5.27], [2.23, 7.215, 10.625], [6.966, 3.574, 12.58], [10.26, 2.956, 8.911], [2.582, 0.539, 6.703], [6.294, 7.138, 6.761], [3.013, 9.724, 10.54], [7.734, 7.048, 6.08], [3.568, 4.15, 15.561], [9.12, 5.123, 11.852], [10.476, 4.572, 12.609], [4.63, 4.716, 13.28], [3.882, 8.101, 12.418], [1.487, 1.285, 10.572], [10.331, 5.324, 7.692], [5.202, 2.94, 10.669], [0.912, 5.063, 10.083], [8.83, 2.278, 9.391], [7.968, 3.088, 10.507], [3.7, 4.014, 6.013], [5.842, 8.624, 9.232], [2.187, 1.739, 19.769], [2.212, 6.981, 21.914], [5.71, 0.298, 23.442], [0.462, 0.612, 21.616], [5.709, 3.106, 23.38], [5.324, 4.884, 17.45], [9.213, 1.731, 21.909], [7.819, 8.795, 19.195], [9.03, 7.148, 19.906], [2.21, 0.299, 23.437], [4.021, 1.029, 18.93], [7.864, 7.086, 17.75], [5.714, 8.359, 23.388], [5.713, 6.982, 21.919], [10.726, 7.822, 17.882], [9.416, 1.028, 15.939], [3.963, 9.647, 23.014], [2.089, 7.435, 19.731], [0.464, 9.649, 23.012], [7.482, 4.614, 18.702], [3.962, 0.613, 21.622], [9.212, 5.546, 23.439], [5.707, 5.545, 23.442], [7.466, 8.39, 21.437], [7.468, 2.721, 19.239], [0.462, 5.865, 21.62], [9.681, 8.839, 16.182], [3.108, 5.861, 17.922], [2.21, 5.545, 23.435], [3.962, 5.866, 21.619], [2.208, 3.106, 23.375], [7.461, 5.866, 21.627], [9.448, 9.751, 19.723], [3.955, 3.135, 21.425], [0.459, 4.395, 23.004], [9.283, 2.154, 19.714], [0.462, 8.386, 21.434], [2.088, 4.559, 19.66], [0.67, 3.078, 19.354], [3.958, 4.395, 23.006], [5.711, 1.731, 21.913], [4.558, 0.885, 16.918], [5.816, 9.42, 19.27], [7.463, 9.648, 23.018], [5.262, 6.532, 19.737], [2.211, 1.73, 21.906], [4.075, 4.786, 19.315], [2.215, 8.357, 23.383], [9.211, 3.107, 23.378], [0.457, 3.136, 21.421], [5.024, 2.996, 16.459], [3.853, 6.25, 16.078], [1.204, 6.092, 18.428], [8.124, 9.817, 17.45], [7.46, 3.14, 21.427], [7.462, 0.616, 21.628], [9.214, 8.358, 23.391], [1.46, 1.263, 15.422], [0.615, 9.469, 14.816], [7.46, 4.396, 23.011], [0.797, 9.196, 19.284], [4.275, 8.21, 19.038], [7.028, 2.174, 17.359], [9.217, 0.3, 23.439], [6.987, 5.62, 16.669], [2.904, 9.81, 19.011], [0.598, 2.531, 17.473], [4.59, 2.049, 14.625], [10.018, 6.996, 15.261], [3.971, 8.389, 21.432], [10.154, 4.896, 18.913], [9.213, 6.985, 21.92], [2.932, 7.406, 14.9], [5.763, 1.753, 19.815], [0.933, 5.362, 16.447], [7.007, 5.961, 13.048], [1.519, 0.096, 14.405], [10.188, 5.531, 15.567], [8.191, 8.77, 15.026], [6.5, 4.1, 15.209], [8.685, 5.853, 18.863], [10.295, 4.68, 14.255], [6.79, 0.616, 15.099], [4.973, 0.419, 15.18], [8.933, 4.999, 16.295], [5.732, 6.382, 15.167], [7.143, 9.671, 14.03], [3.001, 10.181, 14.37], [3.805, 8.583, 14.011], [7.782, 0.796, 16.513], [4.044, 2.998, 18.308], [0.546, 10.316, 17.493], [3.68, 3.386, 13.902], [5.348, 9.377, 14.317]]}, "run_times": ["melt and quench of 2 cells with the learned potential PET-MAD, 64 runs (166 atoms): 2,057 to 5,194 s each on 4 vCPUs (AMD EPYC, Intel Xeon).", "r²SCAN relaxation, 127 runs (166 atoms): 99 to 726 s each on 16 vCPUs (AMD EPYC, Intel Xeon).", "HSE06 single point, 4 runs (166 atoms): 439 to 823 s each on 16 vCPUs (AMD EPYC, Intel Xeon)."]}